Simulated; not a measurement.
{"formula": "TaFeNiPt", "space_group": "Pmmm", "property": "relaxed structure and formation energy", "method": {"name": "r²SCAN", "program": "dft", "known_error": "On magnetic metals in our tests, it missed measured formation enthalpies by 0.08 eV per atom and volumes by 2% on average. Its competing phases and elements may have used any of our builds. Put on one zero, their energies agreed within 0.13 meV per atom in nine of ten, but about one magnetic run in fifty ended in another state."}, "notes": ["A learned potential took the relaxation's first steps, and DFT finished it. No distortion of lower symmetry was looked for, except any that an order of spins or orbitals brings, so the crystal may be unstable against one.", "The values with spin–orbit coupling rest on a further run, with no atom moved and the spins started along c. All the others leave it out.", "The hull is built from a list of measured and predicted phases of these elements, in the same method. Most of those were relaxed by a learned potential and then loosely by DFT, which in a few left the potential's cell as it was.", "In our tests the cohesive energies of 22 transition metals missed by 0.4 eV per atom on average, and a compound carries its elements' errors in proportion.", "The states at the Fermi level are averaged over about 0.1 eV.", "Our list of phases has no other structure of this formula, so none was compared.", "r²SCAN puts the magnetic metals Cr, Fe and Co too low in energy beside many of their compounds, so one that has been made can seem unstable, most of all where that element is among its competing phases. In our tests, the formation energies of CoSb, Co₂P, Zr₂Co, HfCo₂, FeGe, FeSi and Cr₃Si lay about 0.1 to 0.2 eV per atom above measured ones, but those of Pt's alloys with Cr or Fe (CrPt₃, FePt, FePt₃ and Fe₃Pt) lay about as far below.", "r²SCAN can give a metal moments that are too large, or that the real one lacks, and can choose the wrong order."], "structure": {"cell": {"a": 3.637, "b": 3.826, "c": 3.898}, "sites": [["Ta", "1a", 0, 0, 0], ["Fe", "1f", 0.5, 0.5, 0], ["Ni", "1d", 0.5, 0, 0.5], ["Pt", "1g", 0, 0.5, 0.5]], "relaxed_in": "r²SCAN", "before_relaxation": {"source": "a calculated one from the Alexandria database", "space_group": "Pmmm", "cell": {"a": 3.663, "b": 3.765, "c": 3.943}, "sites": [["Ta", "1a", 0, 0, 0], ["Fe", "1f", 0.5, 0.5, 0], ["Ni", "1d", 0.5, 0, 0.5], ["Pt", "1g", 0, 0.5, 0.5]]}}, "values": {"formation_energy_eV_per_atom": -0.347, "energy_above_hull_meV_per_atom": 96, "cohesive_energy_eV_per_atom": 6.09, "band_gap_eV": 0.0, "states_at_fermi_level_per_eV_per_atom": 0.71, "unenhanced_sommerfeld_coefficient_mJ_per_K2_per_mol_of_atoms": 1.67, "density_g_per_cm3": 15.02, "volume_Å3_per_atom": 13.56, "magnetic_order": "antiferromagnetic", "kind_of_order_is_decided_in_this_method": true, "net_moment_μB_per_formula_unit": 0.0, "formation_energy_with_spin_orbit_eV_per_atom": -0.352, "band_gap_with_spin_orbit_eV": 0.0, "states_at_fermi_level_with_spin_orbit_per_eV_per_atom": 0.72, "dimensions_of_bonding": 3, "is_polar": false, "nearest_neighbours_Å": {"Ni–Pt": 2.64, "Ta–Fe": 2.64}, "neighbours": {"Ta": "4 Fe at 2.64 Å, 4 Ni at 2.67 Å and 4 Pt at 2.73 Å [cuboctahedron]", "Fe": "4 Ta at 2.64 Å, 4 Pt at 2.67 Å and 4 Ni at 2.73 Å [cuboctahedron]", "Ni": "4 Pt at 2.64 Å, 4 Ta at 2.67 Å and 4 Fe at 2.73 Å [cuboctahedron]", "Pt": "4 Ni at 2.64 Å, 4 Fe at 2.67 Å and 4 Ta at 2.73 Å [cuboctahedron]"}, "shortest_distances_of_other_pairs_Å": {"Ta–Ta": 3.64, "Fe–Fe": 3.64, "Ni–Ni": 3.64, "Pt–Pt": 3.64}, "lowest_mixture_of_other_formulas": [{"formula": "TaNi2Pt", "space_group": "Pmn2_1", "share_of_atoms": 0.467, "formation_energy_eV_per_atom": -0.537, "structure_is_from": "our own calculations"}, {"formula": "Fe15Ni", "space_group": "Pm-3m", "share_of_atoms": 0.267, "formation_energy_eV_per_atom": -0.029, "structure_is_by_analogy": true}, {"formula": "TaPt", "space_group": "P4/mmm", "share_of_atoms": 0.267, "formation_energy_eV_per_atom": -0.69, "structure_is_by_analogy": true}], "energy_above_that_mixture_meV_per_atom": 96}, "notes_on_the_results": {"notes": ["The formation energy is relative to bcc Ta, ferromagnetic bcc Fe, ferromagnetic fcc Ni and fcc Pt."]}, "run_times": {"relaxation_and_ground_state": ["The learned potential PET-OMat, first guess at the structure, which DFT may not use (4 atoms): 9 s on 4 vCPUs (AMD EPYC).", "r²SCAN single point, 5 runs (4 atoms, spin-polarised): from 15 s (180 k-points) to 43 s (560 k-points, light settings) on 4 vCPUs (AMD EPYC), summing to 2.4 min.", "r²SCAN relaxation, 7 runs (spin-polarised): from 8 s (4 atoms, 686 k-points, 5 steps) to 35 s (4 atoms, 3,744 k-points, 6 steps) on 16 vCPUs (AMD EPYC), summing to 2.4 min.", "r²SCAN single point, 19 runs: from 7 s (4 atoms, 588 k-points, light settings) to 19 s (8 atoms, 288 k-points, spin-polarised, light settings) on 4 vCPUs (AMD EPYC), summing to 4.3 min.", "r²SCAN single point (8 atoms, 800 k-points, spin-polarised): 12 s on 16 vCPUs (AMD EPYC).", "r²SCAN single point with band energies (8 atoms, 800 k-points, bands at 350 k-points, spin-polarised): 21 s on 16 vCPUs (AMD EPYC).", "r²SCAN single point with density of states (8 atoms, 160 k-points, 1,280-point k-mesh for the density of states, spin-polarised): 19 s on 16 vCPUs (AMD EPYC).", "r²SCAN+SOC single point with density of states (8 atoms, 160 k-points, 1,280-point k-mesh for the density of states): 42 s on 16 vCPUs (AMD EPYC).", "Together these used 91 vCPU-minutes."]}}